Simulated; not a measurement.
{"formula": "Fe6Ti4O15", "space_group": "P-1", "property": "electric field gradients and quadrupole couplings", "method": {"name": "r²SCAN+U (U = 2.5 eV on Fe and 1.4 eV on Ti)", "program": "dft", "known_error": "In our tests on 74 crystals, none a known magnet or with a U, 83 quadrupole couplings lay typically 10% from the measured ones, but small ones can be far off, and in four salts with nearly degenerate d orbitals Fe's Mössbauer splittings were mostly 1.6 to 3 times too large."}, "notes": ["The gradients are for atoms at rest. Vzz is the tensor's principal value of largest size. A coupling is the size of eQVzz/h, for the isotope's tabulated quadrupole moment Q (Stone, IAEA, INDC(NDS)-0833, 2021). A site's number counts its element's sites in the structure's order.", "The gradients are those of the magnetic state, whose order, uneven filling of the orbitals or slight distortion can give a site a gradient or an asymmetry that the structure's symmetry forbids. Where it makes a site's atoms differ, the largest is given. An NQR line leaves out the hyperfine field of that order, which would split it.", "The remaining notes are on the crystal's structure and ground state.", "In our tests on oxides, the gap in r²SCAN with a U missed measured ones by 0.5 eV on average, and was about as often too wide as too narrow.", "r²SCAN+U can choose the wrong magnetic order, or give one to a crystal that really has none."], "caution": "Some of these results are doubtful; see the notes after them.", "structure": {"cell": {"a": 7.466, "b": 8.829, "c": 9.115, "alpha": 80.38, "beta": 71.73, "gamma": 67.22}, "sites": [["Fe", "2i", 0.033, 0.1627, 0.4767], ["Fe", "2i", 0.161, 0.2408, 0.7271], ["Fe", "2i", 0.2436, 0.5553, 0.6726], ["Fe", "2i", 0.3419, 0.7559, 0.2726], ["Fe", "2i", 0.3602, 0.6453, 0.9272], ["Fe", "2i", 0.4373, 0.9582, 0.8721], ["Ti", "2i", 0.0701, 0.0392, 0.1272], ["Ti", "2i", 0.1382, 0.3563, 0.0757], ["Ti", "2i", 0.2613, 0.4417, 0.3241], ["Ti", "2i", 0.4611, 0.8414, 0.5219], ["O", "2i", 0.0109, 0.2152, 0.2468], ["O", "2i", 0.0278, 0.5082, 0.2592], ["O", "2i", 0.03, 0.8699, 0.2697], ["O", "2i", 0.1677, 0.5349, 0.9322], ["O", "2i", 0.1731, 0.8795, 0.941], ["O", "2i", 0.1866, 0.1894, 0.9531], ["O", "2i", 0.2203, 0.6062, 0.4447], ["O", "2i", 0.223, 0.9094, 0.4647], ["O", "2i", 0.2334, 0.2688, 0.4675], ["O", "2i", 0.3627, 0.9345, 0.1199], ["O", "2i", 0.3781, 0.2901, 0.1339], ["O", "2i", 0.3953, 0.5816, 0.1371], ["O", "2i", 0.4198, 0.0087, 0.6485], ["O", "2i", 0.4139, 0.314, 0.658], ["O", "2i", 0.4335, 0.6741, 0.6815]], "relaxed_in": "r²SCAN+U (U = 2.5 eV on Fe and 1.4 eV on Ti)", "starting_structure": "a calculated one from the Materials Project"}, "values": {"sites": {"Fe1": {"Vzz_1e21_V_per_m2": 17.4, "asymmetry": 0.07}, "Fe2": {"Vzz_1e21_V_per_m2": 16.0, "asymmetry": 0.04}, "Fe3": {"Vzz_1e21_V_per_m2": 17.7, "asymmetry": 0.09}, "Fe4": {"Vzz_1e21_V_per_m2": 3.29, "asymmetry": 0.84}, "Fe5": {"Vzz_1e21_V_per_m2": -1.57, "asymmetry": 0.32}, "Fe6": {"Vzz_1e21_V_per_m2": 16.8, "asymmetry": 0.05}, "Ti1": {"Vzz_1e21_V_per_m2": 3.06, "asymmetry": 0.83, "Vzz_axis": "at 66° to its shortest bond (to O)", "isotope": "49Ti", "quadrupole_coupling_size_MHz": 18.3, "highest_NQR_line_MHz": 3.62}, "Ti2": {"Vzz_1e21_V_per_m2": -3.36, "asymmetry": 0.67, "Vzz_axis": "at 20° to its shortest bond (to O)", "isotope": "49Ti", "quadrupole_coupling_size_MHz": 20.1, "highest_NQR_line_MHz": 4.09}, "Ti3": {"Vzz_1e21_V_per_m2": 3.39, "asymmetry": 0.5, "Vzz_axis": "at 71° to its shortest bond (to O)", "isotope": "49Ti", "quadrupole_coupling_size_MHz": 20.2, "highest_NQR_line_MHz": 4.22}, "Ti4": {"Vzz_1e21_V_per_m2": -2.58, "asymmetry": 0.91, "Vzz_axis": "at 34° to its shortest bond (to O)", "isotope": "49Ti", "quadrupole_coupling_size_MHz": 15.4, "highest_NQR_line_MHz": 3.01}, "O1": {"Vzz_1e21_V_per_m2": -2.29, "asymmetry": 0.59, "isotope": "17O", "quadrupole_coupling_size_MHz": 1.42, "highest_NQR_line_MHz": 0.402}, "O2": {"Vzz_1e21_V_per_m2": -2.68, "asymmetry": 0.55, "isotope": "17O", "quadrupole_coupling_size_MHz": 1.66, "highest_NQR_line_MHz": 0.473}, "O3": {"Vzz_1e21_V_per_m2": 2.49, "asymmetry": 0.94, "isotope": "17O", "quadrupole_coupling_size_MHz": 1.54, "highest_NQR_line_MHz": 0.412}, "O4": {"Vzz_1e21_V_per_m2": 3.15, "asymmetry": 0.92, "isotope": "17O", "quadrupole_coupling_size_MHz": 1.95, "highest_NQR_line_MHz": 0.523}, "O5": {"Vzz_1e21_V_per_m2": -3.18, "asymmetry": 0.91, "isotope": "17O", "quadrupole_coupling_size_MHz": 1.97, "highest_NQR_line_MHz": 0.528}, "O6": {"Vzz_1e21_V_per_m2": -2.59, "asymmetry": 0.82, "isotope": "17O", "quadrupole_coupling_size_MHz": 1.6, "highest_NQR_line_MHz": 0.437}, "O7": {"Vzz_1e21_V_per_m2": -2.52, "asymmetry": 0.93, "isotope": "17O", "quadrupole_coupling_size_MHz": 1.56, "highest_NQR_line_MHz": 0.418}, "O8": {"Vzz_1e21_V_per_m2": -2.39, "asymmetry": 0.75, "isotope": "17O", "quadrupole_coupling_size_MHz": 1.48, "highest_NQR_line_MHz": 0.408}, "O9": {"Vzz_1e21_V_per_m2": -2.7, "asymmetry": 0.68, "isotope": "17O", "quadrupole_coupling_size_MHz": 1.67, "highest_NQR_line_MHz": 0.466}, "O10": {"Vzz_1e21_V_per_m2": -3.28, "asymmetry": 0.39, "isotope": "17O", "quadrupole_coupling_size_MHz": 2.03, "highest_NQR_line_MHz": 0.593}, "O11": {"Vzz_1e21_V_per_m2": -2.66, "asymmetry": 0.52, "isotope": "17O", "quadrupole_coupling_size_MHz": 1.65, "highest_NQR_line_MHz": 0.471}, "O12": {"Vzz_1e21_V_per_m2": -4.12, "asymmetry": 0.46, "isotope": "17O", "quadrupole_coupling_size_MHz": 2.55, "highest_NQR_line_MHz": 0.736}, "O13": {"Vzz_1e21_V_per_m2": -2.88, "asymmetry": 0.67, "isotope": "17O", "quadrupole_coupling_size_MHz": 1.78, "highest_NQR_line_MHz": 0.498}, "O14": {"Vzz_1e21_V_per_m2": -3.26, "asymmetry": 0.34, "isotope": "17O", "quadrupole_coupling_size_MHz": 2.02, "highest_NQR_line_MHz": 0.593}, "O15": {"Vzz_1e21_V_per_m2": -2.72, "asymmetry": 0.46, "isotope": "17O", "quadrupole_coupling_size_MHz": 1.68, "highest_NQR_line_MHz": 0.486}}}, "ground_state": {"method": "r²SCAN+U", "program": "dft", "energy_above_hull_meV_per_atom": 13, "magnetic_order": "ferrimagnetic", "kind_of_order_is_decided_in_this_method": false}, "notes_on_the_results": {"notes": ["Where the asymmetry is near 1, Vzz's sign and axis say little.", "The remaining notes are on the crystal's structure and ground state.", "The magnetic order is undecided, since the lowest states are too close to rank with confidence.", "The electrons with a U may settle in several states, and this is the lowest that a search found in this cell."]}, "run_times": {"this_property": ["r²SCAN+U single point with electric field gradients (50 atoms, 80 k-points, spin-polarised): 3.9 min on 16 vCPUs (AMD EPYC)."]}}